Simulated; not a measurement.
{"formula": "C24H18N6", "space_group": "P-1", "property": "spin–orbit splittings at the band edges", "method": {"name": "r²SCAN with spin–orbit coupling", "program": "dft", "known_error": "In our tests on 11 semiconductors with no atom heavier than tellurium, r²SCAN's split-off energies were typically 5% under the measured ones (in Carrier and Wei, arXiv:cond-mat/0403409), while its gaps are usually too narrow, and its spin splittings have had only one test against measurement (Sakano et al., arXiv:1205.3005)."}, "notes": ["The bands, and so the gap, were made self-consistent with spin–orbit coupling, with no atom moved.", "The crystal has an inversion, which with time reversal keeps every level twofold, so no band's spins are split.", "Coordinates of k are in the reciprocal axes of the conventional cell."], "caution": "The crystal's structure or ground state is in some doubt; see the notes after the results.", "values": {"r²SCAN_gap_without_the_coupling_eV": 0.2, "r²SCAN_gap_with_the_coupling_eV": 0.19, "valence_top_at": "zone-boundary point k = (0, 0.5, 0.5)", "conduction_bottom_at": "zone-boundary point k = (0, 0, 0.5)", "valence_spin_splitting_meV": 0, "valence_spin_splitting_coefficient_α_eV_Å": 0, "conduction_spin_splitting_meV": 0, "conduction_spin_splitting_coefficient_α_eV_Å": 0}, "structure": {"cell": {"a": 6.697, "b": 8.496, "c": 9.448, "alpha": 70.18, "beta": 71.23, "gamma": 68.5}, "sites": [["C", "2i", 0.0206, 0.2536, 0.368], ["C", "2i", 0.0447, 0.4147, 0.2744], ["C", "2i", 0.0712, 0.9627, 0.4389], ["C", "2i", 0.1306, 0.0977, 0.3138], ["C", "2i", 0.1751, 0.4204, 0.126], ["C", "2i", 0.215, 0.0461, 0.8017], ["C", "2i", 0.2612, 0.108, 0.1635], ["C", "2i", 0.281, 0.2691, 0.0706], ["C", "2i", 0.3584, 0.0257, 0.6473], ["C", "2i", 0.4139, 0.1624, 0.5343], ["C", "2i", 0.4464, 0.8557, 0.6138], ["C", "2i", 0.4723, 0.5646, 0.704], ["H", "2i", 0.0351, 0.4679, 0.6839], ["H", "2i", 0.0472, 0.0491, 0.8096], ["H", "2i", 0.2195, 0.7001, 0.4232], ["H", "2i", 0.1962, 0.5447, 0.0504], ["H", "2i", 0.2091, 0.1666, 0.8223], ["H", "2i", 0.2748, 0.9353, 0.8932], ["H", "2i", 0.3458, -0.0098, 0.1225], ["H", "2i", 0.3575, 0.2908, 0.5564], ["H", "2i", 0.3808, 0.281, 0.9539], ["N", "2i", 0.0992, 0.7866, 0.4816], ["N", "2i", 0.3939, 0.7216, 0.7245], ["N", "2i", 0.4676, 0.582, 0.3003]], "relaxed_in": "r²SCAN+rVV10", "starting_structure": "a measured one from the Crystallography Open Database"}, "ground_state": {"method": "r²SCAN+rVV10", "program": "dft", "energy_above_hull_meV_per_atom": 233, "magnetic_order": "none"}, "notes_on_the_results": {"notes": ["Without the coupling, neither edge is a threefold level that lies clear of the other bands, so no split-off energy is given.", "The remaining notes are on the crystal's structure and ground state.", "Its volume ends 6% smaller than in the measured structure from which it began. The calculation leaves out thermal and zero-point expansion.", "In r²SCAN+rVV10, a gap as narrow as this crystal's is often half the real one, or less."]}, "run_times": {"this_property": ["r²SCAN single point, 2 runs (48 atoms): 6 s (24 k-points) and 15 s (100 k-points) on 16 vCPUs (AMD EPYC).", "r²SCAN single point with band energies, 2 runs (48 atoms, 60 k-points): 9 s (bands at 21 k-points) and 18 s (bands at 149 k-points) on 16 vCPUs.", "r²SCAN+SOC single point with band energies (48 atoms, 36 k-points, with a search for the band edges over many further k-points): 20 s on 16 vCPUs (AMD EPYC).", "Together these used 18 vCPU-minutes."]}}